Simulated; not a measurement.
{"step": "Mo(CH2CHCH2)Cp(CO)2* → Mo(CH2CHCH2)(CO)2* + (Cp)*", "abbreviations": {"Cp": "cyclopentadienyl, C5H5"}, "face": "Mo(111)", "about": "Part of a network of reactions for the thermal atomic layer deposition of Mo on itself. The slab was cut from the crystal at rev-vdW-DF2's lattice (a = 3.149 Å), and is 9.7 Å thick, with its lowest 50% of atoms held. In rev-vdW-DF2 its surface energy is 8% above that of the lowest face that was tried, (110). In rev-vdW-DF2's tests of this slab with Cl, CO and an adatom, a finer k-mesh than the energies' moved an energy of adsorption by up to 0.03 eV (1.5%), a wider cell (where the site was the same) by 0.010 eV (0.6%), and more held layers by 0.06 eV (3.7%), where the percentages are of those energies' mean size.", "method": "Plane-wave PAW DFT in our DFT code. rev-vdW-DF2 made the structures and vibrations, from starts that learned potentials proposed, and r²SCAN+rVV10, optB88-vdW and RPBE are single points on those structures. optB88-vdW is close kin to rev-vdW-DF2, so their agreement shows little, and RPBE has no dispersion, so it binds large fragments too weakly. A star marks what is adsorbed. Each fragment is alone in its cell on a clean face, where a film that grows is crowded and rough. Energies are electronic, with no zero-point energy unless they say so. The slab is Mo108, with its lowest 54 atoms held, in a cell of 1.55 nm² by 27.5 Å, with a dipole correction. Its k-mesh is 2×2 shifted for structures and 2×2 shifted for energies, which are extrapolated from a Gaussian smearing of 0.2 eV. Each energy had a search for lower electronic states. rev-vdW-DF2's also tested for a magnet, and the other methods have spin only where it found one. Wavenumbers are with the slab held still, so by the reduced mass the stretch of a bond to one of its atoms is too low, by up to about half where that atom is much the lighter. Reactants and products are each at their lowest found, and apart, from runs that aren't among those timed here. For a metal complex that any cycle doses, a whole silane, H2, O2, O3 and N2O, that is only among the forms in which it lands from the gas. Free molecules and solids were relaxed in rev-vdW-DF2 too, in cells and meshes of their own, and each method has one cutoff for them and the slab. Atoms count as bonded within 1.22 times the sum of their covalent radii plus 0.1 Å, and hollows of different stacking aren't told apart.", "search": "The learned potential PET-MAD began 64 scans, and refined the lowest, which it also tried at 24 other places. Another learned potential climbed from 32 copies of the lowest tops. A second search began from a low pose of Mo(CH2CHCH2)Cp(CO)2* that DFT had relaxed. DFT tried 5 of the lowest paths, and a lower one may exist. Moves between sites and conformers are taken to be faster than the step. One calculator jumped between all these structures, which is the likely cause of any warning on its trajectory's energy.", "known_errors": ["Against 15 barriers of small molecules on Ru, Rh, Ir and NiAl, derived from measurements (three are those of functionals that match molecular beams, one of them RPBE), the mean absolute error was 0.41 eV (46% of the mean size) in rev-vdW-DF2, 0.50 (55%) in r²SCAN+rVV10, 0.35 (39%) in optB88-vdW and 0.16 (18%) in RPBE. On average rev-vdW-DF2 put the 7 from the gas 0.56 eV (77%) too low, the 5 splittings on the surface 0.29 eV (31%) too low and the 3 recombinations 0.28 eV (22%) too high. In rev-vdW-DF2, 29 differences between them of over 0.2 eV (0.87 on average) were 58% off, and 86% had the right sign. So rev-vdW-DF2 missed our pass mark (0.2 eV and 25%, with differences under 50% off and 85% right in sign). RPBE met it. Trends between faces are barely tested. No measured case had a halogen, a precursor or a large ligand, or was on Mo or a silicide.", "In all 26 whole reactions that were checked against tabulated enthalpies (of metal halides, carbonyls and RuO₄), all four methods put the way from the gaseous precursor to the film too far uphill, by a mean 1.6 to 1.9 eV a molecule (47% to 57% of the mean size). Their spread doesn't show this error, and how it's shared among the steps is unknown.", "A random 162 steps were searched again on PET-MAD alone, about three times as hard and from another seed. In rev-vdW-DF2 its top was over 0.1 eV lower (about 14% of a typical barrier) in 24, and that much higher in 11. Only 10 of the lower ones were converged saddles that lead to the products, and those were at most 0.5 eV lower.", "As a test of the program alone, VASP made r²SCAN+rVV10 single points on the same structures for 1099 steps of smaller fragments without spin. Its barriers differed from our DFT code's by a mean 0.004 eV (0.6% of their mean size), and by at most 0.03."], "outcome": "On the lowest proposed path DFT couldn't converge this step's saddle, so the barrier is only an estimate, which may be too high or too low. The top is no stationary point: DFT relaxed it with its reacting coordinates held where PET-MAD's path was highest, and with springs on any other bond within the adsorbate that was about to part. ", "reaction_energy_eV": {"rev-vdW-DF2": -0.89, "r²SCAN+rVV10": -0.95, "optB88-vdW": -0.89, "RPBE": -0.95, "range": "0.06 eV, 7% of their mean size (0.06 eV without RPBE)", "signs": "agree"}, "in_rev-vdW-DF2": {"apart": {"Mo(CH2CHCH2)Cp(CO)2*": "Mo to 4 Mo; C to 1 Mo; C to 2 Mo (×3); C to 4 Mo; O to 2 Mo; O to 1 Mo", "Mo(CH2CHCH2)(CO)2*": "Mo to 7 Mo; C to 1 Mo (×2); C to 2 Mo (×2); O to 2 Mo (×2)", "(Cp)*": "C to 1 Mo (×5)"}, "at_the_top": {"bonds_to_the_slab_Å": {"Mo1–Mo(s)": [2.56, 2.84, 2.85, 2.9, 3.09, 3.21], "C2–Mo(s)": [2.46], "C7–Mo(s)": [2.41, 2.47], "H9–Mo(s)": [2.04], "C12–Mo(s)": [2.41], "C14–Mo(s)": [2.54], "C20–Mo(s)": [2.15, 2.2, 2.29], "O21–Mo(s)": [2.22, 2.23], "C22–Mo(s)": [2.08, 2.13, 2.46], "O23–Mo(s)": [2.13]}, "own_bonds_Å": {"Mo1–C2": 2.29, "Mo1–C5": 2.18, "C2–C5": 1.45, "Mo1–C7": 2.38, "C5–C7": 1.45, "C7–H9": 1.17, "C10–C12": 1.43, "C12–C14": 1.42, "Mo1–C16": 2.61, "C14–C16": 1.44, "C10–C18": 1.41, "C16–C18": 1.42, "Mo1–C20": 2.05, "C20–O21": 1.34, "Mo1–C22": 2.57, "C22–O23": 1.29}, "bader_charge_e": -2.72, "bader_charges_e": {"Mo1": 0.92, "C2": -0.31, "C5": -0.15, "C7": -0.39, "C10": -0.08, "C12": -0.19, "C14": -0.13, "C16": -0.16, "C18": -0.04, "C20": -0.22, "O21": -1.07, "C22": 0.0, "O23": -1.11}, "work_function_eV": {"clean": 4.27, "with_it": 4.06}, "d_band_centre_of_the_bonded_atoms_when_clean_eV": -0.16, "largest_move_of_a_slab_atom_Å": 0.49, "wavenumbers_cm-1": "68i 58 77 81 89 116 148 161 168 182 207 240 252 260 282 303 308 322 344 361 385 405 433 444 526 550 563 574 693 697 718 732 737 746 795 812 825 855 935 961 977 990 1004 1028 1041 1092 1096 1114 1124 1145 1216 1229 1261 1313 1320 1341 1373 1396 1404 2145 2686 2744 3043 3064 3068 3104 3121 3136 3138"}}, "notes": ["Whatever has over nine atoms other than H is in a wider cell than the rest. Each energy is taken against its own cell's clean slab.", "Another path has a saddle in rev-vdW-DF2, at +0.84 eV from this top."], "run_times": ["a search for a fragment's poses with the learned potential PET-MAD (131 atoms): 2,423 s on 16 vCPUs (AMD EPYC).", "a search for a step's saddles with the learned potential PET-MAD, 2 runs (131 atoms): 4,822 to 6,034 s each on 16 vCPUs (AMD EPYC, Intel Xeon).", "rev-vdW-DF2 search for a saddle and its ends in our DFT code, with the learned potential PET-MAD choosing the steps, 4 runs (131 atoms): 2,402 to 29,038 s each on 16 vCPUs (Intel Xeon).", "rev-vdW-DF2 relaxation of a slab in our DFT code (108 atoms): 110 s on 16 vCPUs (AMD EPYC).", "rev-vdW-DF2 single point on a slab in our DFT code, with a search for lower electronic states, 3 runs (108 to 131 atoms): 54 to 2,303 s each on 16 vCPUs (AMD EPYC, Intel Xeon).", "r²SCAN+rVV10 single point on a slab in our DFT code, with a search for lower electronic states, 2 runs (108 to 131 atoms): 330 to 525 s each on 16 vCPUs (Intel Xeon).", "optB88-vdW single point on a slab in our DFT code, with a search for lower electronic states, 2 runs (108 to 131 atoms): 64 to 95 s each on 16 vCPUs (AMD EPYC).", "RPBE single point on a slab in our DFT code, with a search for lower electronic states, 2 runs (108 to 131 atoms): 70 to 92 s each on 16 vCPUs (AMD EPYC).", "searches for saddles and their ends with a learned potential, and not DFT (131 atoms): 44 s on one shared H100.", "rev-vdW-DF2 relaxation of a held top in our DFT code, with the learned potential PET-MAD choosing the steps (131 atoms): 321 s on 16 vCPUs (Intel Xeon).", "rev-vdW-DF2 force constants of an adsorbate by finite differences in our DFT code, 4 runs (131 atoms): 1,130 to 4,505 s each on 16 vCPUs (AMD EPYC, Intel Xeon)."]}